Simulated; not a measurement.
{"formula": "BaEr2S4", "space_group": "Pnma", "property": "large polarons", "method": {"name": "r²SCAN, by Fröhlich's model and Feynman's solution of it, from the band masses, the Born charges and the vibrations at Γ", "program": "our DFT code", "known_error": "In our tests on six simple semiconductors and halides, the electrons' coupling lay within 20% of the value that follows from measurements in five (listed by Devreese, arXiv:cond-mat/0004497) and was half of it in CuCl (whose measured phonon we took from memory), and holes, edges of d or f bands and compounds of Pb, Bi or Po weren't tested; none of those tests used our PAW files with 4f in the core."}, "notes": ["With 4f held in the core, the band edges are those of the other electrons, and the real crystal may have a 4f level between them.", "Masses are in electron masses, at the polar phonons' energy from each band edge, and α is the Fröhlich coupling. The model leaves out short-range forces, which can trap a carrier whatever its α.", "The remaining notes are on the crystal's structure and ground state.", "Er is calculated as trivalent, with its 4f electrons held in the core, so their moment and levels are left out. Its PAW file is pslibrary's, regenerated with an added f projector that was set by agreement with VASP.", "The gap in r²SCAN is usually too narrow, but the 4f levels that are left out, above all Pr's and Tb's, can really lie inside a wide gap, and make the real one narrower still."], "structure": {"cell": {"a": 12.227, "b": 4.001, "c": 14.422}, "sites": [["Ba", "4c", 0.2416, 0.25, 0.1624], ["Er", "4c", 0.0656, 0.25, 0.3913], ["Er", "4c", 0.0792, 0.25, 0.8988], ["S", "4c", 0.0816, 0.25, 0.5763], ["S", "4c", 0.2934, 0.25, 0.8396], ["S", "4c", 0.3774, 0.25, 0.5235], ["S", "4c", 0.4765, 0.25, 0.2832]], "relaxed_in": "r²SCAN", "starting_structure": "a measured one from the Crystallography Open Database"}, "values": {"electron_frohlich_coupling": 1.59, "electron_polaron_binding_meV": 58, "electron_polaron_mass_m_e": 0.67, "hole_frohlich_coupling": 2.33, "hole_polaron_binding_meV": 87, "hole_polaron_mass_m_e": 1.8, "mean_longitudinal_polar_phonon_meV": 36}, "ground_state": {"method": "r²SCAN", "program": "our DFT code", "energy_above_hull_meV_per_atom": 0, "magnetic_order_without_4f_moments": "none"}, "notes_on_the_results": {"notes": ["ε∞ is 5.49 and ε₀ is 14.3, and 1/ε∞ − 1/ε₀, as a mean over directions, is 0.112. The longitudinal polar modes that screen most lie between 31 and 40 meV.", "Electrons, at Γ: the conductivity mass is 0.48, and α uses ⟨√m⟩² = 0.52. Summed over the polar modes, α is 1.59, and with a mean phonon of 36 meV the length √(ħ/2mω) is 14.2 Å. The polaron is bound by 58.3 meV, and its mass is 0.67. With the band's anisotropy, the coupling is taken to add to the polaron's mass as α = 1.75 would in a round band. By direction and band, the masses run from about 0.28 to 0.96 or more, so one mass stands for them only roughly.", "Holes, at Γ: the conductivity mass is 0.90, and α uses ⟨√m⟩² = 1.1. Summed over the polar modes, α is 2.33, and with a mean phonon of 36 meV the length √(ħ/2mω) is 9.6 Å. The polaron is bound by 87.3 meV, and its mass is 1.8. With the band's anisotropy, the coupling is taken to add to the polaron's mass as α = 3.27 would in a round band. By direction and band, the masses run from about 0.35 to 3.1 or more, so one mass stands for them only roughly."]}, "run_times": {"this_property": ["Our DFT code, r²SCAN DFPT Γ-point phonons, permittivity and Born charges with their ground state (28 atoms, 24 k-points, 160-point k-mesh for the field's response in a reduced basis): 34 min on 16 vCPUs (Intel Xeon).", "Our DFT code, r²SCAN single point with band energies (28 atoms, 12 k-points, bands at 56 k-points): 39 s on 16 vCPUs (Intel Xeon).", "Together these used 9.3 vCPU-hours."]}}